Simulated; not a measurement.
{"formula": "MgFe2SnO6", "space_group": "R3", "property": "orbital make-up of the electronic states", "method": {"name": "r²SCAN+U (U = 2.5 eV on Fe), with Löwdin's projections of the states", "program": "our DFT code", "known_error": "In our tests on eleven compounds of Cr to Ni, VASP's U, which acts on other orbitals than our DFT code's, gave the d states 1 to 9 points more of the valence edge, in one made the lowest empty state another band's, and moved the d states' centre up by up to 0.4 eV and the anion's p down by up to 0.6 in the five where those were compared, while another choice of orbitals often changes a share by 10 to 60% of itself."}, "notes": ["Our DFT code projects the states on free atoms' orbitals, made orthogonal by Löwdin's method, and our own script averages over energy, so counts and shares are approximate.", "A shell's centre is the mean energy of the middle 80% of its filled states, over all its element's atoms, and its marks are the means around their 10% and 90% points. Its count includes its share of the bonds, so a formally empty shell has one too.", "What a shell has below the lowest energy that is counted, as in the 2s bands of N, O and F, is left out, so its count can be short.", "Energies are from the valence-band top, and states are counted down to −12 eV, or −17 for Sn 5s. A shell may have gaps between its marks, so its centre is a mean and needn't be a level. Weight in a distant band can pull a mark far out, and the centre too.", "The U lowers the filled states of the shell that it acts on and raises the empty ones, so these figures depend on its size.", "The shares of the highest filled and the lowest empty state are means over any states that are degenerate with them. Those within 0.3 eV can differ, since a flatter band nearby can outweigh that state.", "The rest of the states lies in shells that aren't named, such as most elements' outer s, or in no orbital, as between the atoms. Most metals' empty p shells aren't projected on, so their neighbours' counts and shares take in part of that weight.", "These states are calculated without spin–orbit coupling, which would split Sn 5p.", "The remaining notes are on the crystal's structure and ground state.", "In our tests on oxides, the gap in r²SCAN with a U missed measured ones by 0.5 eV on average, and was about as often too wide as too narrow.", "r²SCAN+U can choose the wrong magnetic order, or give one to a crystal that really has none."], "values": {"filled_shells": {"Fe 3d": {"electrons_per_atom": 5.7, "centre_eV": -5.47, "lower_mark_eV": -6.7, "upper_mark_eV": -1.6}, "Sn 5s": {"electrons_per_atom": 0.6, "centre_eV": -6.48, "lower_mark_eV": -7.3, "upper_mark_eV": -4.4}, "Sn 5p": {"electrons_per_atom": 0.9, "centre_eV": -4.09, "lower_mark_eV": -6.2, "upper_mark_eV": -2.2}, "O 2p": {"electrons_per_atom": 5.2, "centre_eV": -2.58, "lower_mark_eV": -5.6, "upper_mark_eV": -0.7}}, "shares_within_0.3_eV_of_the_valence_band_top_percent": {"O 2p": 81, "Fe 3d": 16, "the rest": 3}, "shares_within_0.3_eV_of_the_conduction_band_bottom_percent": {"Fe 3d": 89, "O 2p": 7, "Sn 5s": 1, "the rest": 2}, "shares_of_the_highest_filled_state_percent": {"O 2p": 83, "Fe 3d": 15, "the rest": 2}, "shares_of_the_lowest_empty_state_percent": {"Fe 3d": 89, "Sn 5s": 5, "O 2p": 2, "the rest": 4}}, "structure": {"cell": {"a": 5.162, "c": 13.922}, "sites": [["Mg", "3a", 0, 0, 0], ["Fe", "3a", 0, 0, 0.2113], ["Fe", "3a", 0, 0, 0.7095], ["Sn", "3a", 0, 0, 0.5016], ["O", "9b", 0.034, 0.3579, 0.7722], ["O", "9b", 0.0405, 0.6811, 0.2716]], "relaxed_in": "r²SCAN+U (U = 2.5 eV on Fe)", "starting_structure": "a calculated one from the Alexandria database"}, "ground_state": {"method": "r²SCAN+U", "program": "our DFT code", "energy_above_hull_meV_per_atom": 36, "magnetic_order": "ferrimagnetic"}, "notes_on_the_results": {"notes": ["The remaining notes are on the crystal's structure and ground state.", "Its opposed Fe moments are equal, as in an antiferromagnet, and it counts as ferrimagnetic only because no symmetry relates their sites."]}, "run_times": {"this_property": ["Our DFT code, r²SCAN+U single point with density of states (10 atoms, 6×6×6 k-mesh, 13×13×13 k-mesh for the density of states, spin-polarised): 44 s on 16 vCPUs (AMD EPYC)."]}}